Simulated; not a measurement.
{"material": "amorphous Sn₇₆Zn₂₄ oxide", "nominal_atomic_percent": {"O": 63.77, "Sn": 27.54, "Zn": 8.7}, "how_its_cells_were_made": "The learned potential PET-MAD-S 1.6 cooled 6 melts of about 101 atoms (starting temperature 3200 to 3700 K) at 71 to 82 K/ps, with its pressure corrected to DFT's, to 45% of their starting temperature, and then to 300 K in a few ps. VASP, in r²SCAN+rVV10 without spin, then relaxed each glass's atoms and volume at 0 K. Springs kept the hot anions from pairing. So fast a quench leaves more disorder than a real glass has, and the composition may really crystallise or unmix.", "cell": "Number 5 of 6. One cell's values scatter about the glass's.", "atoms_in_the_cell": {"O": 63, "Sn": 27, "Zn": 9}, "structure": {"method": "A learned potential's quench, last relaxed in r²SCAN+rVV10 by our DFT code.", "cubic_cell_side_angstrom": 10.773, "positions_angstrom": {"O": [[1.4, 2.05, 3.18], [4.91, 7.43, 6.74], [6.45, 5.66, 10.07], [8.18, 0.95, 0.5], [8.07, 8.43, 10.56], [5.49, 10.68, 10.13], [4.57, 7.42, 4.05], [6.52, 5.02, 7.42], [0.96, 7.12, 9.51], [2.01, 2.52, 7.08], [4.92, 2.9, 8.24], [10.72, 1.54, 10.77], [4.17, 0.58, 6.85], [2.17, 9.41, 6.48], [7.54, 5.35, 4.83], [6.1, 2.95, 0.33], [3.03, 7.65, 0.45], [7.38, 4.99, 2.0], [10.67, 9.33, 0.06], [4.71, 5.74, 2.01], [4.48, 9.02, 1.83], [7.17, 7.68, 7.92], [5.74, 9.89, 4.77], [2.64, 10.68, 0.89], [9.08, 2.91, 2.71], [3.75, 2.63, 4.98], [9.44, 8.33, 2.38], [0.53, 0.25, 8.38], [5.07, 0.82, 2.86], [2.59, 9.59, 9.16], [3.68, 4.76, 7.01], [1.62, 5.86, 1.47], [10.53, 10.47, 3.49], [1.65, 8.15, 3.07], [10.67, 8.3, 5.1], [7.46, 2.0, 8.31], [0.96, 4.06, 5.11], [1.9, 6.77, 6.35], [9.6, 6.43, 0.49], [6.25, 2.12, 5.55], [10.27, 5.78, 3.46], [6.8, 7.61, 2.35], [9.32, 2.49, 5.24], [1.31, 4.47, 9.28], [2.47, 5.72, 4.01], [3.48, 3.1, 2.13], [7.84, 10.28, 2.87], [2.96, 10.69, 4.05], [9.83, 5.34, 6.23], [5.45, 8.16, 9.81], [8.7, 3.57, 10.28], [8.84, 10.39, 8.83], [6.4, 10.29, 7.52], [10.55, 8.39, 7.78], [3.76, 4.53, 10.17], [0.61, 0.58, 5.94], [2.7, 1.43, 9.32], [7.87, 7.91, 5.33], [8.67, 10.51, 5.77], [4.99, 4.9, 4.73], [9.12, 6.15, 8.63], [10.04, 2.81, 8.09], [3.37, 6.79, 8.73]], "Sn": [[7.84, 2.9, 1.22], [10.0, 10.16, 7.14], [2.33, 5.92, 10.32], [1.18, 0.12, 10.29], [3.08, 1.13, 2.37], [6.94, 9.46, 9.19], [4.74, 0.83, 4.96], [5.24, 3.66, 6.33], [0.47, 6.14, 5.13], [2.32, 0.52, 7.44], [9.1, 1.63, 9.53], [0.08, 7.03, 2.02], [2.48, 3.67, 3.81], [6.18, 5.98, 3.46], [3.34, 7.18, 2.4], [7.53, 6.58, 0.72], [8.13, 6.28, 6.7], [6.0, 9.64, 2.84], [4.04, 9.34, 10.64], [1.92, 8.02, 7.96], [1.32, 9.69, 4.53], [0.16, 2.7, 6.35], [8.99, 9.16, 4.17], [2.94, 3.39, 8.68], [3.75, 6.3, 5.61], [5.43, 6.58, 8.53], [9.85, 7.78, 9.64]], "Zn": [[6.74, 3.7, 9.27], [9.11, 10.06, 1.18], [8.93, 4.24, 4.12], [6.29, 8.8, 6.27], [10.11, 4.55, 9.1], [10.22, 1.59, 3.47], [7.88, 1.53, 6.4], [5.51, 1.04, 8.42], [4.77, 4.09, 1.0]]}}, "density": {"method": "The volume that VASP's r²SCAN+rVV10 gave after the learned potential's quench.", "known_error": "It was 4% from the measured density (root mean square) in 45 oxide glasses and dense films.", "g_per_cm3": 6.38}, "thermal_conductivity": {"method": "Calculated by the harmonic theory of Allen and Feldman, in r²SCAN+rVV10 without spin, by our plane-wave PAW DFT code. That relaxed the cell's atoms again at its volume, to 0.003 eV/Å, and found its force constants by perturbation theory, at 500 eV and Γ. They were interpolated to 4×4×4 wavevectors, with the long-ranged forces of the Born charges. A mode's diffusivity sums its couplings to the others by the heat flux, and we gave that sum's delta function a Gaussian's standard deviation of 1.1 meV, which is four spacings of the lower half of the modes. The modes have Bose–Einstein statistics, and the structure is frozen at every temperature. Anharmonicity, the long free paths of sound waves, any electrons' heat and a film's interfaces are left out.", "known_error": "It usually reads low, and it failed its check on films. For about 55 bulk oxide glasses at room temperature, it gave a median 0.8 of the measured value, and 0.65 to 1.1 for eight in ten. About a quarter of those were measured as diffusivities, which we multiplied by our own heat capacities. For 19 oxide and nitride films the median was 0.8 too, but that range was 0.5 to 1.6, and it predicted the changes between one laboratory's films no better than assuming none. In–Zn and In–Ga–Zn oxides read 0.45 to 0.75, and no oxide of Hf or Zr could be checked. Other temperatures are nearly unchecked, and the cold values can be much lower still, as Si₃N₄'s was at 100 K.", "at_300_k_w_per_m_k": 0.792, "along_x_y_and_z_at_300_k_w_per_m_k": [0.799, 0.794, 0.784], "by_temperature_w_per_m_k": {"100 K": 0.427, "150 K": 0.572, "200 K": 0.673, "250 K": 0.743, "300 K": 0.792, "400 K": 0.851, "500 K": 0.884, "600 K": 0.903}}, "dielectric_response": {"method": "Perturbation theory in r²SCAN+rVV10 by our DFT code, on a shifted 2×2×2 mesh, with the ions' part from the harmonic modes at Γ. One soft mode can dominate that part in a cell.", "known_error": "These weren't themselves checked against measurements. In 356 oxide cells both constants were a median 2% above those of a method in VASP, whose static constant erred by about 25% against measured oxides. That one was 1.6 to 1.8 times too high for five of nine films with much La or Zr, and only 0.4 to 0.6 of the four highest measured constants, those of Nb₂O₅, SrTa₂O₆, LaLuO₃ and a bismuth borate.", "electronic_dielectric_constant": 4.33, "static_dielectric_constant": 14.2, "mean_born_charges_e": {"O": -2.06, "Sn": 4.02, "Zn": 2.33}}, "run_times": ["r²SCAN+rVV10 relaxation, perturbation theory with a field and Allen–Feldman sums in our DFT code (99 atoms): 606 s on 16 vCPUs (AMD EPYC)."]}